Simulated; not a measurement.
{"formula": "MnCo6Al5", "space_group": "Cmmm", "property": "orbital make-up of the electronic states", "method": {"name": "r²SCAN, with Löwdin's projections of the states", "program": "our DFT code", "known_error": "In our tests on 61 crystals, our DFT code and VASP agreed within 0.05 eV on a centre and 1 point on a share nine times in ten, but another choice of orbitals often changes a share by 10 to 60% of itself, and typically moves a centre by 0.1 eV, or by 0.3 for an early metal's d and 0.7 for a metal's p."}, "notes": ["Our DFT code projects the states on free atoms' orbitals, made orthogonal by Löwdin's method, and our own script averages over energy, so counts and shares are approximate.", "A shell's centre is the mean energy of the middle 80% of its filled states, over all its element's atoms, and its marks are the means around their 10% and 90% points. Its count includes its share of the bonds, so a formally empty shell has one too.", "Energies are from the Fermi level, and states are counted down to −12 eV, or −17 for Al 3p. A shell may have gaps between its marks, so its centre is a mean and needn't be a level. Weight in a distant band can pull a mark far out, and the centre too.", "Densities of states are of both spins, and are converged to about 5%, except beside narrow peaks and in dips. Those at the Fermi level are averaged over about 0.1 eV, so beside a steep edge they take in its tail.", "The rest of the states lies in shells that aren't named, such as most elements' outer s, or in no orbital, as between the atoms. Most metals' empty p shells aren't projected on, so their neighbours' counts and shares take in part of that weight.", "The remaining notes are on the crystal's structure and ground state.", "r²SCAN puts the magnetic metals Cr, Fe and Co too low in energy beside many of their compounds, so one that has been made can seem unstable, most of all where that element is among its competing phases.", "r²SCAN can give a metal moments that are too large, or that the real one lacks, and can choose the wrong order."], "values": {"filled_shells": {"Mn 3d": {"electrons_per_atom": 5.7, "centre_eV": -2.43, "lower_mark_eV": -4.4, "upper_mark_eV": -0.8}, "Co 3d": {"electrons_per_atom": 8.0, "centre_eV": -1.81, "lower_mark_eV": -3.8, "upper_mark_eV": -0.7}, "Al 3p": {"electrons_per_atom": 2.4, "centre_eV": -4.11, "lower_mark_eV": -7.9, "upper_mark_eV": -1.4}}, "states_at_the_fermi_level_per_eV_per_atom": 0.37, "mean_states_per_eV_per_atom_in_ranges_from_the_fermi_level": {"−1.5 to 0 eV": 1.5, "−0.3 to 0 eV": 0.42, "0 to 0.3 eV": 0.32, "0 to 1.5 eV": 0.39}, "shares_at_the_fermi_level_percent": {"Co 3d": 66, "Al 3p": 14, "Mn 3d": 10, "the rest": 10}, "states_at_the_fermi_level_per_eV_per_atom_of_its_element": {"Mn 3d": 0.45, "Co 3d": 0.48, "Al 3p": 0.13}}, "structure": {"cell": {"a": 4.037, "b": 12.124, "c": 5.604}, "sites": [["Mn", "2a", 0, 0, 0], ["Co", "4l", 0, 0.5, 0.2526], ["Co", "8n", 0, 0.1671, 0.2502], ["Al", "2d", 0, 0, 0.5], ["Al", "4i", 0, 0.3349, 0], ["Al", "4j", 0, 0.3329, 0.5]], "relaxed_in": "r²SCAN", "starting_structure": "a calculated one from the Alexandria database"}, "ground_state": {"method": "r²SCAN", "program": "our DFT code", "energy_above_hull_meV_per_atom": 16, "magnetic_order": "antiferromagnetic"}, "notes_on_the_results": {"notes": ["Within 1.5 eV of the Fermi level the density of states, per eV and atom and averaged over about 0.1 eV, is highest (2.61) at −1.35 eV. It stays above half of that from −1.93 to −0.68 eV. Within 1.5 eV of the Fermi level it is lowest (0.28) at +0.45 eV."]}, "run_times": {"this_property": ["Our DFT code, r²SCAN single point with density of states (24 atoms, 324 k-points, 1,734-point k-mesh for the density of states, spin-polarised): 4.0 min on 16 vCPUs (AMD EPYC)."]}}